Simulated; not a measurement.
{"formula": "Y3HfCo8", "space_group": "R3m", "property": "orbital make-up of the electronic states", "method": {"name": "r²SCAN, with Löwdin's projections of the states", "program": "our DFT code", "known_error": "In our tests on 61 crystals, our DFT code and VASP agreed within 0.05 eV on a centre and 1 point on a share nine times in ten, but another choice of orbitals often changes a share by 10 to 60% of itself, and typically moves a centre by 0.1 eV, or by 0.3 for an early metal's d and 0.7 for a metal's p."}, "notes": ["Our DFT code projects the states on free atoms' orbitals, made orthogonal by Löwdin's method, and our own script averages over energy, so counts and shares are approximate.", "A shell's centre is the mean energy of the middle 80% of its filled states, over all its element's atoms, and its marks are the means around their 10% and 90% points. Its count includes its share of the bonds, so a formally empty shell has one too.", "Energies are from the Fermi level, and states are counted down to −12 eV, or −17 for Y 4d and Hf 5d. A shell may have gaps between its marks, so its centre is a mean and needn't be a level. Weight in a distant band can pull a mark far out, and the centre too.", "Densities of states are of both spins, and are converged to about 5%, except beside narrow peaks and in dips. Those at the Fermi level are averaged over about 0.1 eV, so beside a steep edge they take in its tail.", "The rest of the states lies in shells that aren't named, such as most elements' outer s, or in no orbital, as between the atoms. Most metals' empty p shells aren't projected on, so their neighbours' counts and shares take in part of that weight.", "The d shell of Y is wide enough to take in part of the neighbours' states, so its weight in the filled states and at the Fermi level can be too high.", "These states are calculated without spin–orbit coupling, which would split Hf 5d.", "The remaining notes are on the crystal's structure and ground state.", "r²SCAN puts the magnetic metals Cr, Fe and Co too low in energy beside many of their compounds, so one that has been made can seem unstable, most of all where that element is among its competing phases.", "r²SCAN can give a metal moments that are too large, or that the real one lacks, and can choose the wrong order."], "structure": {"cell": {"a": 5.068, "c": 24.23}, "sites": [["Y", "3a", 0, 0, 0], ["Y", "3a", 0, 0, 0.1265], ["Y", "3a", 0, 0, 0.498], ["Hf", "3a", 0, 0, 0.624], ["Co", "3a", 0, 0, 0.3115], ["Co", "3a", 0, 0, 0.8115], ["Co", "9b", 0.164, 0.836, 0.8984], ["Co", "9b", 0.1703, 0.8297, 0.3918]], "relaxed_in": "r²SCAN", "starting_structure": "a calculated one from the Alexandria database"}, "values": {"filled_shells": {"Y 4d": {"electrons_per_atom": 2.4, "centre_eV": -2.51, "lower_mark_eV": -4.7, "upper_mark_eV": -0.7}, "Hf 5d": {"electrons_per_atom": 3.1, "centre_eV": -2.55, "lower_mark_eV": -4.6, "upper_mark_eV": -0.7}, "Co 3d": {"electrons_per_atom": 7.8, "centre_eV": -2.32, "lower_mark_eV": -3.9, "upper_mark_eV": -0.8}}, "states_at_the_fermi_level_per_eV_per_atom": 0.73, "mean_states_per_eV_per_atom_in_ranges_from_the_fermi_level": {"−1.5 to 0 eV": 1.08, "−0.3 to 0 eV": 0.76, "0 to 0.3 eV": 0.7, "0 to 1.5 eV": 1.01}, "shares_at_the_fermi_level_percent": {"Co 3d": 63, "Y 4d": 13, "Hf 5d": 7, "the rest": 17}, "states_at_the_fermi_level_per_eV_per_atom_of_its_element": {"Y 4d": 0.37, "Hf 5d": 0.61, "Co 3d": 0.68}}, "ground_state": {"method": "r²SCAN", "program": "our DFT code", "energy_above_hull_meV_per_atom": 76, "magnetic_order": "ferromagnetic"}, "notes_on_the_results": {"notes": ["Within 1.5 eV of the Fermi level the density of states, per eV and atom and averaged over about 0.1 eV, is highest (1.86) at the lower end of that range. Within 1.5 eV of the Fermi level it is lowest (0.54) at +0.35 eV."]}, "run_times": {"this_property": ["Our DFT code, r²SCAN single point with density of states (12 atoms, 8×8×8 k-mesh, 15×15×15 k-mesh for the density of states, spin-polarised): 2.6 min on 16 vCPUs (AMD EPYC)."]}}